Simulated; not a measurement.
{"material": "amorphous Ga₀.₈La₀.₂O₀.₉₁N₀.₃₉ on GaN", "family": "amorphous insulators on GaN and silicon carbide", "design": {"channel": "GaN", "host": "Ga", "guest": "La", "share": 0.2, "nitrogen": 0.3}, "what": "one cell of amorphous Ga₀.₈La₀.₂O₀.₉₁N₀.₃₉", "formula": "Ga40La10N20O45", "method": "Quenched from the melt with the learned potential PET-MAD, which also gave the vibrations, and relaxed with its cell in r²SCAN (our DFT code). The gap with vibrations is from one snapshot, so its difference from the gap at rest is noisy. A gap is at Γ. It passes over one filled level for every 20 anions, and up to as many empty ones that are spread over fewer than ten atoms. The optical permittivity is from r²SCAN in VASP.", "check_against_measurements": {"summary": "Barriers for holes were compared with 18 photoemission values from three groups, mostly of simple oxides on GaN. A change of insulator within one group's values was 0.63 eV off, against 1.03 eV for predicting no change, but among the metal oxides alone it was hardly better than predicting no change. Barriers for electrons failed the same check (1.6 eV off, no better than no change), and oxynitrides, the interface's own dipole and the other properties are unchecked.", "properties": {"barrier for holes": {"bar": "missed, with an error in a change of 0.63 eV, where 0.5 was allowed and predicting no change gives 1.03", "least_change_taken_as_resolved": "0.65 eV"}}, "failed": {"barrier for electrons": "an error in a change of 1.63 eV, against a bar of 0.50 and 1.60 for predicting no change"}}, "known_limit": "Against 12 measured cases on GaN and SiC, ten of this method's conduction edges were within about 0.8 eV, as often high as low. MgO's was about 3 eV too low, and that of an oxide of Al and Ti 1.5 eV too high. So a change in the barrier for electrons between insulators was no better than predicting none.", "caveats": ["By our own rule, a cell is partly crystallised if its cations' strongest Bragg peak is over half a perfect crystal's. Glassy ones have 0.15 to 0.4 of it, and some lie between.", "The hybrid's gaps of these glasses can miss those of real films by about 2 eV either way. Silica's is 9.9 eV against a measured 8.9 (Afanas'ev and Stesmans, 2000), and MgO's barriers on GaN are 2.3 eV for holes and 0.1 for electrons, against a measured 1.2 and 2.8 (Supardan and colleagues, 2019)."], "quench_ps": 13.8, "partly_crystallised": false, "density_g_cm3": 5.404, "optical_permittivity_zz": 4.247, "gap_ev": {"r2scan": 2.377, "hse06": 3.271, "dielectric_dependent_pbe0": 3.879, "dielectric_dependent_pbe0_with_vibrations": 3.777}, "cations": {"Ga": {"anions_around": 4.0, "median_bond_angstrom": 1.904}, "La": {"anions_around": 6.6, "median_bond_angstrom": 2.515}}, "largest_force_left_ev_angstrom": 0.026, "structure_from_learned_potential": {"lattice_angstrom": [[11.68, 0.0, 0.0], [0.0, 11.68, 0.0], [0.0, 0.0, 11.68]], "sites_fractional": [["O", 0.4935, 0.5539, 0.3292], ["O", 0.1168, 0.5936, 0.1245], ["O", 0.1805, 0.357, 0.0498], ["N", 0.4373, 0.7403, 0.7271], ["Ga", 0.0602, 0.4602, 0.0687], ["O", 0.5129, 0.0604, 0.5468], ["O", 0.8532, 0.9948, 0.0178], ["Ga", 0.5521, 0.8433, 0.3086], ["Ga", 0.6764, 0.3729, 0.0546], ["Ga", 0.5959, 0.0588, 0.6878], ["N", 0.7188, 0.508, 0.1394], ["Ga", 0.3763, 0.435, 0.333], ["Ga", 0.7931, 0.6057, 0.6872], ["La", 0.3302, 0.1185, 0.6148], ["Ga", 0.2351, 0.1353, 0.2652], ["O", 0.0247, 0.8785, 0.6857], ["Ga", 0.0993, 0.2516, 0.7243], ["Ga", 0.8001, 0.7581, 0.2275], ["Ga", 0.2096, 0.6047, 0.5024], ["Ga", 0.9596, 0.2384, 0.1527], ["O", 0.6592, 0.9135, 0.7017], ["N", 0.8622, 0.2234, 0.5065], ["O", 0.2279, 0.9839, 0.2088], ["O", 0.0054, 0.4066, 0.4561], ["Ga", 0.3116, 0.845, 0.7227], ["Ga", 0.3114, 0.3476, 0.8456], ["O", 0.5654, 0.9982, 0.2866], ["N", 0.9844, 0.3977, 0.2023], ["O", 0.4801, 0.9243, 0.0571], ["N", 0.9528, 0.329, 0.7322], ["O", 0.9636, 0.2515, 0.9887], ["Ga", 0.8987, 0.3549, 0.8842], ["O", 0.4715, 0.0825, 0.7783], ["La", 0.7946, 0.6158, 0.9576], ["La", 0.2873, 0.6527, 0.2117], ["O", 0.3333, 0.0848, 0.3929], ["Ga", 0.3158, 0.3998, 0.5934], ["Ga", 0.9684, 0.1547, 0.3964], ["N", 0.3215, 0.5569, 0.6076], ["O", 0.1604, 0.3795, 0.6418], ["O", 0.9003, 0.7279, 0.0987], ["N", 0.6373, 0.751, 0.1998], ["O", 0.7629, 0.4013, 0.3497], ["N", 0.8919, 0.6318, 0.3087], ["Ga", 0.5661, 0.7847, 0.0456], ["La", 0.5021, 0.6327, 0.5366], ["O", 0.4076, 0.2843, 0.9598], ["La", 0.7209, 0.0342, 0.1455], ["N", 0.6134, 0.2137, 0.3993], ["N", 0.3877, 0.3362, 0.4579], ["La", 0.018, 0.9401, 0.1325], ["Ga", 0.093, 0.3838, 0.3299], ["Ga", 0.3311, 0.3211, 0.0933], ["La", 0.8805, 0.9119, 0.8398], ["O", 0.0931, 0.1437, 0.1228], ["Ga", 0.0254, 0.0146, 0.6101], ["O", 0.7341, 0.5132, 0.7962], ["O", 0.6715, 0.7036, 0.6498], ["N", 0.2031, 0.2205, 0.8474], ["O", 0.2838, 0.9394, 0.8518], ["Ga", 0.8454, 0.4883, 0.2423], ["Ga", 0.5848, 0.7804, 0.777], ["O", 0.8467, 0.787, 0.5012], ["Ga", 0.8447, 0.384, 0.4842], ["O", 0.5721, 0.4516, 0.9632], ["O", 0.2907, 0.7043, 0.4172], ["N", 0.0621, 0.6268, 0.5634], ["O", 0.2818, 0.9262, 0.5932], ["N", 0.6889, 0.19, 0.6691], ["N", 0.8642, 0.166, 0.2601], ["O", 0.1185, 0.223, 0.3417], ["La", 0.6044, 0.3635, 0.7748], ["O", 0.1084, 0.7856, 0.2636], ["Ga", 0.1899, 0.8227, 0.9173], ["Ga", 0.4419, 0.5286, 0.9826], ["Ga", 0.5461, 0.3333, 0.4841], ["Ga", 0.727, 0.2577, 0.2876], ["N", 0.3317, 0.5059, 0.876], ["O", 0.7498, 0.3196, 0.9231], ["Ga", 0.019, 0.4622, 0.6112], ["Ga", 0.0529, 0.7248, 0.7002], ["O", 0.9185, 0.0714, 0.7188], ["Ga", 0.3463, 0.9006, 0.1424], ["O", 0.9583, 0.4861, 0.9525], ["Ga", 0.7166, 0.1418, 0.5092], ["O", 0.2169, 0.4868, 0.3559], ["O", 0.3421, 0.1856, 0.1641], ["O", 0.3972, 0.8231, 0.2695], ["Ga", 0.119, 0.2199, 0.9832], ["Ga", 0.012, 0.6782, 0.2053], ["O", 0.475, 0.6446, 0.0844], ["Ga", 0.918, 0.6432, 0.4713], ["O", 0.7512, 0.9876, 0.4918], ["N", 0.0137, 0.0046, 0.4464], ["La", 0.2214, 0.8909, 0.4052], ["O", 0.2643, 0.7948, 0.0569], ["O", 0.6587, 0.2456, 0.1447], ["La", 0.3863, 0.0801, 0.944], ["O", 0.0486, 0.8789, 0.9483], ["Ga", 0.7006, 0.844, 0.5555], ["O", 0.5921, 0.4427, 0.5807], ["O", 0.129, 0.1347, 0.6222], ["O", 0.5823, 0.8006, 0.4557], ["Ga", 0.8786, 0.922, 0.4106], ["Ga", 0.3184, 0.6181, 0.7611], ["Ga", 0.5895, 0.5893, 0.2033], ["N", 0.8432, 0.9078, 0.2568], ["N", 0.6587, 0.7728, 0.9183], ["O", 0.3769, 0.4461, 0.1721], ["Ga", 0.4953, 0.0921, 0.39], ["O", 0.9047, 0.6934, 0.7701], ["N", 0.857, 0.5219, 0.568], ["N", 0.1962, 0.7281, 0.7817], ["O", 0.3899, 0.3145, 0.7067], ["Ga", 0.8543, 0.208, 0.6748]]}, "structure_after_r2scan": {"lattice_angstrom": [[11.431, 0.186, 0.005], [0.186, 11.936, -0.088], [0.005, -0.088, 11.666]], "sites_fractional": [["O", 0.4902, 0.5589, 0.3233], ["O", 0.1212, 0.5877, 0.1277], ["O", 0.186, 0.3523, 0.0482], ["N", 0.4373, 0.7369, 0.7254], ["Ga", 0.0644, 0.4571, 0.0728], ["O", 0.5131, 0.0611, 0.5455], ["O", 0.8433, 0.9939, 0.0174], ["Ga", 0.551, 0.844, 0.309], ["Ga", 0.677, 0.3769, 0.0569], ["Ga", 0.5961, 0.0603, 0.6867], ["N", 0.7233, 0.5105, 0.1368], ["Ga", 0.3805, 0.4375, 0.3284], ["Ga", 0.7919, 0.6044, 0.6902], ["La", 0.3263, 0.1178, 0.6167], ["Ga", 0.2374, 0.1338, 0.2617], ["O", 0.018, 0.8768, 0.6809], ["Ga", 0.0961, 0.2567, 0.7225], ["Ga", 0.8006, 0.7613, 0.2294], ["Ga", 0.2134, 0.6051, 0.4986], ["Ga", 0.966, 0.238, 0.1567], ["O", 0.6589, 0.9142, 0.7019], ["N", 0.8632, 0.2249, 0.5102], ["O", 0.2233, 0.984, 0.2118], ["O", 0.008, 0.4053, 0.4567], ["Ga", 0.3085, 0.8424, 0.7222], ["Ga", 0.313, 0.3439, 0.8434], ["O", 0.5644, 0.9948, 0.2872], ["N", 0.9873, 0.3957, 0.2037], ["O", 0.4749, 0.9222, 0.0561], ["N", 0.9454, 0.3266, 0.7355], ["O", 0.9627, 0.2522, 0.9928], ["Ga", 0.8987, 0.3539, 0.8879], ["O", 0.4669, 0.0754, 0.7772], ["La", 0.8036, 0.6213, 0.9584], ["La", 0.2898, 0.6557, 0.2167], ["O", 0.3324, 0.0857, 0.393], ["Ga", 0.318, 0.3999, 0.5907], ["Ga", 0.9724, 0.1542, 0.3993], ["N", 0.3247, 0.5537, 0.6056], ["O", 0.1598, 0.3819, 0.6441], ["O", 0.9048, 0.7302, 0.1014], ["N", 0.6363, 0.7509, 0.1983], ["O", 0.764, 0.4023, 0.3525], ["N", 0.8907, 0.6313, 0.309], ["Ga", 0.5663, 0.7854, 0.0442], ["La", 0.505, 0.6327, 0.5336], ["O", 0.4119, 0.2752, 0.9545], ["La", 0.7181, 0.0418, 0.1523], ["N", 0.6162, 0.2105, 0.3981], ["N", 0.3894, 0.3404, 0.4515], ["La", 0.0171, 0.9359, 0.1295], ["Ga", 0.0971, 0.3832, 0.3305], ["Ga", 0.3411, 0.3145, 0.0919], ["La", 0.8696, 0.9128, 0.8375], ["O", 0.1, 0.1417, 0.1178], ["Ga", 0.0246, 0.014, 0.6134], ["O", 0.727, 0.5219, 0.8005], ["O", 0.674, 0.7068, 0.6462], ["N", 0.2039, 0.2217, 0.8428], ["O", 0.2787, 0.9333, 0.8551], ["Ga", 0.8462, 0.4885, 0.2453], ["Ga", 0.5855, 0.7811, 0.7749], ["O", 0.8482, 0.7896, 0.4964], ["Ga", 0.8457, 0.3834, 0.4894], ["O", 0.5629, 0.4456, 0.9701], ["O", 0.2957, 0.7068, 0.4224], ["N", 0.0631, 0.6292, 0.5606], ["O", 0.2758, 0.9285, 0.5977], ["N", 0.6835, 0.1908, 0.6696], ["N", 0.8697, 0.1663, 0.2618], ["O", 0.1202, 0.2239, 0.3387], ["La", 0.6017, 0.3695, 0.7775], ["O", 0.1094, 0.7821, 0.2685], ["Ga", 0.1866, 0.8184, 0.9167], ["Ga", 0.432, 0.5274, 0.9883], ["Ga", 0.5487, 0.331, 0.4852], ["Ga", 0.7312, 0.261, 0.2907], ["N", 0.3346, 0.5006, 0.8683], ["O", 0.7472, 0.3225, 0.9222], ["Ga", 0.0245, 0.4711, 0.6052], ["Ga", 0.0508, 0.7264, 0.6978], ["O", 0.9118, 0.0692, 0.7207], ["Ga", 0.3411, 0.8984, 0.1416], ["O", 0.9608, 0.4821, 0.9551], ["Ga", 0.7189, 0.1418, 0.5106], ["O", 0.2172, 0.4911, 0.3552], ["O", 0.3482, 0.1815, 0.1625], ["O", 0.3939, 0.8251, 0.2699], ["Ga", 0.1213, 0.2207, 0.9809], ["Ga", 0.0149, 0.6756, 0.2089], ["O", 0.4729, 0.6467, 0.0815], ["Ga", 0.9158, 0.6443, 0.4712], ["O", 0.7517, 0.9888, 0.4946], ["N", 0.0168, 0.0048, 0.4482], ["La", 0.2221, 0.8928, 0.4071], ["O", 0.2552, 0.7952, 0.0601], ["O", 0.6622, 0.2537, 0.1475], ["La", 0.3799, 0.0753, 0.9418], ["O", 0.0398, 0.8743, 0.9448], ["Ga", 0.7007, 0.8465, 0.5547], ["O", 0.5961, 0.4399, 0.5799], ["O", 0.1213, 0.1376, 0.6212], ["O", 0.5815, 0.8011, 0.4556], ["Ga", 0.8815, 0.9238, 0.411], ["Ga", 0.3197, 0.6157, 0.7588], ["Ga", 0.5907, 0.5937, 0.1987], ["N", 0.8435, 0.908, 0.2576], ["N", 0.6616, 0.7761, 0.9164], ["O", 0.3797, 0.4432, 0.1663], ["Ga", 0.4965, 0.0943, 0.3901], ["O", 0.9039, 0.6932, 0.7703], ["N", 0.8588, 0.5233, 0.5687], ["N", 0.1956, 0.7276, 0.7796], ["O", 0.3919, 0.3105, 0.7011], ["Ga", 0.8517, 0.2076, 0.6797]]}, "run_times": ["r²SCAN and HSE06 on the channel's crystal in our DFT code (4 atoms): 11 s on 16 vCPUs (Intel Xeon).", "melt, quench and vibrations of the glass with PET-MAD, 6 runs (115 atoms): 2,557 to 3,181 s each on 4 vCPUs (AMD EPYC).", "r²SCAN relaxation of the glass in our DFT code, 6 runs (115 atoms): 214 to 681 s each on 16 vCPUs (Intel Xeon).", "levels of the glass in our DFT code, once with HSE06 and twice with dielectric-dependent PBE0, 6 runs (115 atoms): 589 to 1,550 s each on 16 vCPUs (Intel Xeon).", "melt and quench of the insulator on the channel with PET-MAD, 10 runs (303 atoms): 1,294 to 3,641 s each on 16 vCPUs (AMD EPYC).", "r²SCAN relaxation of the stack in our DFT code, 10 runs (393 atoms): 434 to 1,323 s each on 16 vCPUs (Intel Xeon)."]}